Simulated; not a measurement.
{"formula": "TiIr2Al3", "space_group": "Pmc2_1", "property": "relaxed structure and formation energy", "method": {"name": "r²SCAN", "program": "dft", "known_error": "On alloys and other crystals with few anions or none in our tests, it missed measured formation enthalpies by 0.05 eV per atom and volumes by 1.5% on average. Its competing phases and elements may have used any of our builds. Put on one zero, their energies agreed within 0.13 meV per atom in nine of ten, but about one magnetic run in fifty ended in another state."}, "notes": ["A learned potential took the relaxation's first steps, and DFT finished it. No distortion of lower symmetry was looked for, except any that an order of spins or orbitals brings, so the crystal may be unstable against one.", "The values with spin–orbit coupling rest on a further run, with no atom moved. All the others leave it out.", "The hull is built from a list of measured and predicted phases of these elements, in the same method. Most of those were relaxed by a learned potential and then loosely by DFT, which in a few left the potential's cell as it was.", "In our tests the cohesive energies of 22 transition metals missed by 0.4 eV per atom on average, and a compound carries its elements' errors in proportion.", "The states at the Fermi level are averaged over about 0.1 eV.", "A label such as Ir1 counts that element's sites, in the structure's order.", "The formation energy is relative to ω-Ti (lower in r²SCAN than its usual form), fcc Ir and fcc Al.", "Our list of phases has no other structure of this formula, so none was compared."], "values": {"formation_energy_eV_per_atom": -0.856, "energy_above_hull_meV_per_atom": 93, "cohesive_energy_eV_per_atom": 5.81, "band_gap_eV": 0.0, "states_at_fermi_level_per_eV_per_atom": 0.2, "unenhanced_sommerfeld_coefficient_mJ_per_K2_per_mol_of_atoms": 0.47, "density_g_per_cm3": 9.43, "volume_Å3_per_atom": 15.06, "magnetic_order": "none", "formation_energy_with_spin_orbit_eV_per_atom": -0.846, "band_gap_with_spin_orbit_eV": 0.0, "states_at_fermi_level_with_spin_orbit_per_eV_per_atom": 0.22, "dimensions_of_bonding": 3, "is_polar": true, "nearest_neighbours_Å": {"Ir–Al": 2.47, "Ti–Ir": 2.65}, "neighbours": {"Ti": "5 Ir (2 at 2.65, 1 at 2.70 and 2 at 2.72 Å), 6 Al at 2.73 to 3.21 Å and 2 Ti at 3.20 Å", "Ir1": "8 Al at 2.47 to 2.75 Å and 1 Ti at 2.70 Å", "Ir2": "5 Al at 2.51 to 2.68 Å and 4 Ti (2 at 2.65 and 2 at 2.72 Å)", "Al1": "4 Ir (1 at 2.47, 1 at 2.52 and 2 at 2.61 Å), 4 Al (2 at 2.66 and 2 at 2.78 Å) and 2 Ti at 2.73 and 2.99 Å", "Al2": "4 Ir (1 at 2.51, 1 at 2.53 and 2 at 2.55 Å), 4 Al (2 at 2.66, 1 at 2.71 and 1 at 2.98 Å) and 2 Ti at 2.84 Å", "Al3": "5 Ir (3 at 2.68 and 2 at 2.75 Å), 6 Al at 2.71 to 3.24 Å and 2 Ti at 3.21 Å"}, "shortest_distances_of_other_pairs_Å": {"Ir–Ir": 3.13}, "lowest_mixture_of_other_formulas": [{"formula": "Ti8Ir7Al15", "space_group": "Imm2", "share_of_atoms": 0.625, "formation_energy_eV_per_atom": -0.896, "structure_is_by_analogy": true}, {"formula": "IrAl", "space_group": "Pm-3m", "share_of_atoms": 0.375, "formation_energy_eV_per_atom": -1.037, "structure_is_from": "the Materials Project"}], "energy_above_that_mixture_meV_per_atom": 93}, "structure": {"cell": {"a": 4.061, "b": 7.862, "c": 5.662}, "sites": [["Ti", "2a", 0, 0.0946, 0], ["Ir", "2a", 0, 0.4082, 0.1929], ["Ir", "2b", 0.5, 0.0855, 0.7007], ["Al", "2a", 0, 0.2798, 0.5918], ["Al", "2b", 0.5, 0.2262, 0.2979], ["Al", "2b", 0.5, 0.4, 0.8841]], "relaxed_in": "r²SCAN", "before_relaxation": {"source": "a calculated one from the Alexandria database", "space_group": "Pmc2_1", "cell": {"a": 4.084, "b": 7.917, "c": 5.683}, "sites": [["Ti", "2a", 0, 0.0942, 0], ["Ir", "2a", 0, 0.4091, 0.1911], ["Ir", "2b", 0.5, 0.0854, 0.7001], ["Al", "2a", 0, 0.2782, 0.5908], ["Al", "2b", 0.5, 0.2263, 0.2959], ["Al", "2b", 0.5, 0.4009, 0.8814]]}}, "notes_on_the_results": {"notes": ["No lower state came from starting with parallel or opposed spins."]}, "run_times": {"relaxation_and_ground_state": ["The learned potential PET-MAD, first guess at the structure, which DFT may not use (12 atoms): 12 s on 4 vCPUs (AMD EPYC).", "r²SCAN single point, 9 runs (12 atoms): from 14 s (200 k-points, light settings) to 34 s (490 k-points) on 4 vCPUs (AMD EPYC), summing to 3.2 min.", "r²SCAN single point, 5 runs (spin-polarised, light settings): from 10 s (12 atoms, 200 k-points) to 31 s (24 atoms, 112 k-points) on 16 vCPUs, summing to 94 s.", "r²SCAN relaxation (12 atoms, 210 k-points, 5 steps): 13 s on 16 vCPUs (AMD EPYC).", "r²SCAN single point with band energies (12 atoms, 240 k-points, bands at 240 k-points): 8 s on 16 vCPUs (AMD EPYC).", "r²SCAN single point with density of states (12 atoms, 108 k-points, 864-point k-mesh for the density of states): 10 s on 16 vCPUs (AMD EPYC).", "r²SCAN+SOC single point with density of states (12 atoms, 108 k-points, 864-point k-mesh for the density of states): 34 s on 16 vCPUs (AMD EPYC).", "Together these used 56 vCPU-minutes."]}}